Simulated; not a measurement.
{"formula": "Sr2SiO4", "space_group": "P2_1/c", "property": "point defect", "of": {"defect": "F on O's site", "site": ["O", "4e", 0.2908, 0.0042, 0.5699]}, "method": {"name": "r²SCAN supercell at one k-point, searched from several starting structures in PBEsol, corrected for its size, and set against HSE06's band edges, with the energies of the states that are stable or nearly so from a larger supercell of 252 atoms", "program": "VASP 6.6.1, with our DFT code for the band edges and the permittivity, and pydefect 0.10.1 for the correction", "known_error": "Twenty donors' levels were 0.15 eV from measured ones on average, but the seven deeper than 0.1 eV were 0.4 off and the worst 1.4; formation energies were 0.5 eV off for Schottky and Frenkel pairs, nearly all in halides, and a like calculation of neutral oxygen vacancies was 0.8 eV off; those tests had no larger supercell."}, "notes": ["Only the nearest neighbours are listed, so longer bonds may be left out. An element's sites are numbered in the order in which the structure lists them. HSE06 often makes so wide a gap too narrow, by a few tenths of an eV or, in the widest, by over 2 eV, so levels may lie further from one edge or both than is given, and one just inside the true gap may be missed. The edges' error also passes into the formation energies of charged states, and of those with a shallow or localised carrier.", "The remaining notes are on the crystal's structure and ground state.", "The gap in r²SCAN is typically 20 to 30% too narrow, by our tests."], "caution": "Some of these results are doubtful; see the notes after them.", "structure": {"cell": {"a": 5.672, "b": 7.089, "c": 11.007, "beta": 117.84}, "sites": [["Sr", "4e", 0.0296, 0.0004, 0.3026], ["Sr", "4e", 0.3135, 0.1579, 0.0767], ["Si", "4e", 0.3394, 0.7212, 0.0812], ["O", "4e", 0.155, 0.6773, 0.6411], ["O", "4e", 0.2428, 0.6817, 0.4291], ["O", "4e", 0.2908, 0.0042, 0.5699], ["O", "4e", 0.3459, 0.2307, 0.8222]], "relaxed_in": "r²SCAN", "starting_structure": "a calculated one from the Materials Project"}, "values": {"host_band_gap_eV": 6.34, "stable_charges": null, "transition_levels": [{"charges": "+1/0", "above_valence_band_eV": null, "below_conduction_band_eV": null}, {"charges": "0/-1", "above_valence_band_eV": null, "below_conduction_band_eV": null}], "formation_energy_with_fermi_level_at_valence_band_top_eV": {"+1": -2.94, "0": null, "-1": 7.42}, "formation_energy_with_fermi_level_in_mid_gap_eV": 0.23, "growth_for_these_energies": {"favours_the_defect": "most", "chemical_potentials_from_elements_at_0_K_eV": {"F": -5.46, "O": -4.87}, "in_equilibrium_with": ["elemental Si", "solid SrF₂ from the Materials Project"]}, "unpaired_electrons": {"+1": 0, "0": 1, "-1": 0}}, "ground_state": {"method": "r²SCAN", "program": "our DFT code", "energy_above_hull_meV_per_atom": 0, "magnetic_order": "none"}, "notes_on_the_results": {"notes": ["Charges from +1 to −1 were calculated, in a supercell of 112 atoms whose images lie 12.1 Å apart. There, at one mean-value k-point, away from Γ, VASP relaxed 38 defect structures with PBEsol, and then, with r²SCAN, the best at each charge that the defect held. A relaxation stops, often at its first step in the second functional, once it is predicted to gain under 4 meV more in the first or 8 meV in the second, and that gain is counted. One that runs out of steps may have up to 50 meV left. The size correction (after Kumagai and Oba) uses a static permittivity of 9.8 to 14.8 by axis. Each of three sites of O had its own search through the charges. The numbers here are for the site O3, on which the defect costs least in r²SCAN, to within 0.05 eV, at a charge of 0. Of the four sites that O has, only three were calculated.", "Aligned by the mean electrostatic potential, HSE06's valence-band top lies 0.79 eV below r²SCAN's, and its conduction-band bottom 0.13 eV above r²SCAN's, whose gap is 5.41 eV with the supercell's settings. Unless it is said below, a deep level stays put while those edges move, so its depth changes by that edge's shift.", "With r²SCAN, VASP also relaxed the states that are stable or nearly so in a larger supercell, of 252 atoms whose images lie 15.3 Å apart, and corrected them likewise. That changed their energies by 0.00 eV at +1, −0.01 eV at 0 with the electron trapped and 0.00 eV at −1. The results include those changes, while the structures, the relaxation that follows a capture and any other state's energy are the first cell's. Counting from the valence-band top, the first cell alone gave (+1/0) at 4.80 eV; (0/−1) unsettled at 5.55 eV. Not all of that is settled.", "The charges' crossing (+1/−1) lies 5.18 eV above the valence-band top.", "At a charge of +1, it has 1 Si at 1.69 Å and 1 Sr at 2.53 Å, where O had 1 Si at 1.62 Å and 1 Sr at 2.40 Å. At a charge of −1, it has 3 Sr at 2.30 to 2.62 Å, 2 Si at 2.44 to 2.49 Å and 3 O at 2.53 to 2.68 Å, where O had 1 Si at 1.62 Å and 2 Sr at 2.40 to 2.60 Å, and lies 1.2 Å off the site. At a charge of 0 the defect has the localised electron. 31% of its orbital is on one Si, with 34% in all on two O and 15% on one F nearby. The Si's 3 bonds to O, of 1.60 Å, lengthen by 0.06 Å, and its bond to F, of 1.69 Å, lengthens by 0.27 Å. The Si moves 0.33 Å relative to those neighbours.", "The following capture's numbers are only for information, and aren't settled, since the energy of one of its two charges isn't. At a charge of 0 the defect can capture a hole from the valence-band top, which frees 4.79 eV. The atoms then move, by 4.5 amu^½ Å in mass-weighted distance, and give 3.00 eV to phonons, so the emission peaks at 1.79 eV. Of that relaxation, 0.41 eV is the correction for the cell's size, mostly for the ions' polarisation beyond it. The motion and its forces are only those within the cell. By the forces that set off that motion, the phonons' mean energy is 51 meV, and so the Huang–Rhys factor is 58. That makes the band 0.92 eV wide at half its height in the cold, and 1.06 eV at 300 K. The two states' parabolas cross 0.27 eV up, which is the classical barrier to capture without light. Any error in HSE06's gap passes into these energies.", "The levels on the other sites are only for information, and are from r²SCAN's energies in the first supercell, counted from HSE06's valence-band top. On O1 it costs 0.21 eV more in mid-gap, and has (+1/−1) at 4.96 eV. On O4 it costs 0.26 eV more in mid-gap, and has (+1/0) at 4.75 eV; (0/−1) unsettled at 5.35 eV.", "At a charge of 0 the electron is loosely trapped. In our tests such ones came out up to 1.1 eV deeper than in HSE06, so that charge's energy and levels aren't settled.", "These numbers aren't settled, and are only for information. The charges that came out stable are +1, 0 and −1. With the Fermi level at the valence-band top, the formation energy came out at 1.85 eV at a charge of 0. A localised carrier's energy is from an orbital of the distorted cell without it, and moves with its band edge from r²SCAN to HSE06. Counted from the valence-band top, the runs put the level (+1/0) at 4.79 eV and the level (0/−1) at 5.56 eV.", "F₂ and O₂ are taken as no richer than at 1000 K and 1 bar, and all else is at 0 K. With the Fermi level less than 2.94 eV above the valence-band top its energy is below zero, so it would form until it had pushed the Fermi level back."]}, "run_times": {"this_property": ["Our DFT code, r²SCAN single point (28 atoms, 24 k-points): 17 s on 4 vCPUs (AMD EPYC).", "Our DFT code, HSE06 single point with band energies (28 atoms, 18 k-points, bands at 6 k-points): 2.5 min on 16 vCPUs (AMD EPYC).", "Our DFT code, r²SCAN single point with band energies (28 atoms, 48 k-points, bands at 4 k-points): 12 s on 16 vCPUs (AMD EPYC).", "Our DFT code, r²SCAN DFPT Γ-point phonons, permittivity and Born charges with their ground state (28 atoms, 24 k-points, further k-points of its own for the field's response): 69 s on 16 vCPUs (AMD EPYC).", "pydefect, finite-size charge corrections, 49 runs: 2 to 4 s each on 4 vCPUs, summing to 1.8 min.", "Its runs, timed or not, include those on the perfect crystal, and any on an element, but not those behind its hull of competing phases."]}}